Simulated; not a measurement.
{"formula": "Th2CP", "space_group": "R-3m", "property": "relaxed structure and formation energy", "method": {"name": "r²SCAN", "program": "our DFT code", "known_error": "On compounds other than oxides and halides in our tests, it missed measured formation enthalpies by 0.06 eV per atom and volumes by 1.6% on average. Its competing phases and elements may have used any of our builds. Put on one zero, their energies agreed within 0.13 meV per atom in nine of ten, but about one magnetic run in fifty ended in another state."}, "notes": ["A learned potential took the relaxation's first steps, and DFT finished it. No distortion of lower symmetry was looked for, except any that an order of spins or orbitals brings, so the crystal may be unstable against one.", "The values with spin–orbit coupling rest on a further run, with no atom moved. All the others leave it out. In our tests on ThN and ThTe, the coupling raised the formation energy by 0.01 eV per atom in our DFT code, but by 0.06 and 0.03 in VASP.", "The hull is built from a list of measured and predicted phases of these elements, in the same method. Most of those were relaxed by a learned potential and then loosely by DFT, which in a few left the potential's cell as it was.", "In our tests the cohesive energies of Th to Cm missed by up to 1 eV per atom.", "The states at the Fermi level are averaged over about 0.1 eV.", "Our list of phases has no other structure of this formula, so none was compared.", "Thorium has no stable isotope, so this crystal is radioactive."], "structure": {"cell": {"a": 3.941, "c": 19.898}, "sites": [["Th", "6c", 0, 0, 0.2597], ["C", "3a", 0, 0, 0], ["P", "3b", 0, 0, 0.5]], "relaxed_in": "r²SCAN", "before_relaxation": {"source": "a calculated one from the Alexandria database", "space_group": "R-3m", "cell": {"a": 3.93, "c": 19.916}, "sites": [["Th", "6c", 0, 0, 0.2597], ["C", "3a", 0, 0, 0], ["P", "3b", 0, 0, 0.5]]}}, "values": {"formation_energy_eV_per_atom": -1.082, "energy_above_hull_meV_per_atom": 0, "cohesive_energy_eV_per_atom": 6.8, "band_gap_eV": 0.0, "states_at_fermi_level_per_eV_per_atom": 0.41, "unenhanced_sommerfeld_coefficient_mJ_per_K2_per_mol_of_atoms": 0.97, "density_g_per_cm3": 9.44, "volume_Å3_per_atom": 22.3, "magnetic_order": "none", "formation_energy_with_spin_orbit_eV_per_atom": -1.085, "band_gap_with_spin_orbit_eV": 0.0, "states_at_fermi_level_with_spin_orbit_per_eV_per_atom": 0.41, "dimensions_of_bonding": 3, "is_polar": false, "nearest_neighbours_Å": {"Th–C": 2.71, "Th–P": 2.93}, "neighbours": {"Th": "3 C at 2.71 Å, 3 P at 2.93 Å and 9 Th (3 at 3.71 and 6 at 3.94 Å) [ThC₃P₃ octahedron, angles 84 to 93°]", "C": "6 Th at 2.71 Å", "P": "6 Th at 2.93 Å"}, "lowest_mixture_of_other_formulas": [{"formula": "ThC", "space_group": "Fm-3m", "share_of_atoms": 0.5, "formation_energy_eV_per_atom": -0.414, "structure_is_from": "the Materials Project"}, {"formula": "ThP", "space_group": "Fm-3m", "share_of_atoms": 0.5, "formation_energy_eV_per_atom": -1.741, "structure_is_from": "the Materials Project"}], "energy_above_that_mixture_meV_per_atom": -5}, "notes_on_the_results": {"notes": ["Through its 3 C and 3 P, Th shares edges with 12 Th, and corners with 6 Th (Th–C/P–Th 180°).", "The formation energy is relative to fcc Th, graphite and black P (measured enthalpies usually start from red P or else from white P, which lies higher).", "No lower state came from starting with parallel spins."]}, "run_times": {"relaxation_and_ground_state": ["The learned potential PET-MAD, first guess at the structure, which DFT may not use (4 atoms): 14 s on 4 vCPUs (Intel Xeon).", "Our DFT code, r²SCAN single point, 4 runs (4 atoms): from 5 s (392 k-points, light settings) to 9 s (392 k-points, spin-polarised, light settings) on 4 vCPUs (Intel Xeon), summing to 31 s.", "Our DFT code, r²SCAN relaxation (4 atoms, 500 k-points, 5 steps): 9 s on 4 vCPUs (Intel Xeon).", "Our DFT code, r²SCAN relaxation (4 atoms, 2,704 k-points, 4 steps): 10 s on 16 vCPUs (Intel Xeon).", "Our DFT code, r²SCAN single point with band energies (4 atoms, 500 k-points, bands at 266 k-points): 9 s on 4 vCPUs (Intel Xeon).", "Our DFT code, r²SCAN single point with density of states (4 atoms, 1,728 k-points): 17 s on 4 vCPUs (Intel Xeon).", "Our DFT code, r²SCAN+SOC single point with density of states (4 atoms, 1,728 k-points): 17 s on 16 vCPUs (Intel Xeon).", "Together these used 13 vCPU-minutes."]}}